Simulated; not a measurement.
{"formula": "Ag2ZnSiTe4", "space_group": "I-4", "property": "point defect", "of": {"defect": "Ag vacancy", "site": ["Ag", "2a", 0, 0, 0]}, "method": {"name": "HSE06 supercell at one k-point, with the atoms held where r²SCAN+rVV10 left them after a search in PBEsol, and corrected for its size", "program": "VASP 6.6.1, with our DFT code for the band gap and the permittivities, and pydefect 0.10.1 for the correction", "known_error": "This sort of defect wasn't checked systematically, but donors' levels deeper than 0.1 eV were 0.3 eV from measured ones on average, and anion vacancies' 0.5 eV."}, "notes": ["Charges from +1 to −1 were calculated, in a supercell of 48 atoms whose images lie 11.6 Å apart. There, at one mean-value k-point, away from Γ, VASP relaxed seven defect structures with PBEsol, and then, with r²SCAN+rVV10, the best at each charge that the defect held. A relaxation stops, often at its first step in the second functional, once it is predicted to gain under 4 meV more in the first or 8 meV in the second, and that gain is counted. One that runs out of steps may have up to 50 meV left. The size correction (after Kumagai and Oba) uses a static permittivity of 11.1 to 11.2 by axis. Of two sites it is on the one that is lowest at a charge of −1, by 0.02 eV in PBEsol. Its other charges were started only there, and on another site its levels may differ.", "A shallow level's depth isn't the hybrid's own, since the model takes its mass and permittivity from the study in r²SCAN.", "The remaining notes are on the crystal's structure and ground state.", "r²SCAN+rVV10 puts Cu's and Ag's filled d levels too high, so such a compound's gap is typically 0.6 to 1.1 eV too narrow, and can close.", "With spin–orbit coupling a gap in r²SCAN+rVV10 is usually too narrow, so it needn't be nearer the real one than the gap without."], "caution": "Some of these results are doubtful; see the notes after them.", "structure": {"cell": {"a": 6.303, "c": 11.82}, "sites": [["Ag", "2a", 0, 0, 0], ["Ag", "2c", 0, 0.5, 0.25], ["Zn", "2b", 0, 0, 0.5], ["Si", "2d", 0, 0.5, 0.75], ["Te", "8g", 0.2242, 0.2593, 0.627]], "relaxed_in": "r²SCAN+rVV10", "starting_structure": "a calculated one, made by putting other elements into a structure from the Materials Project or the Crystallography Open Database and relaxing it with the learned potential PET-OMat"}, "values": {"host_band_gap_eV": 1.56, "stable_charges": [0, -1], "transition_levels": [{"charges": "0/-1", "above_valence_band_eV": 0.04, "below_conduction_band_eV": 1.51, "kind": "shallow acceptor"}]}, "ground_state": {"method": "r²SCAN+rVV10", "program": "our DFT code", "energy_above_hull_meV_per_atom": 0, "magnetic_order": "none"}, "notes_on_the_results": {"notes": ["VASP then ran HSE06 on two of the defect's structures and on the perfect cell, with the atoms held. Those are the states that were stable in r²SCAN or might become so, and the hybrid hasn't tested any other charge. The valence-band top is the perfect cell's highest level, moved by r²SCAN's step from its k-point to the true top, and the gap of 1.6 eV is HSE06's by our DFT code. These values leave out spin–orbit coupling, which narrows the ground state's gap by 0.18 eV.", "As the Fermi level rises through the gap, the defect's charge goes from 0 to −1. (0/−1) is shallow: no deeper state of its hole was found, and a hydrogen-like model with a calculated band mass of 0.4 free-electron masses binds it by roughly 0.044 eV. No positive state was found to be stable in the gap.", "Counting from the valence-band top, the study from r²SCAN+rVV10's energies, in the same gap, has (0/−1) shallow, about 0.044 eV from the valence-band top by a hydrogen-like model.", "At a charge of −1, its 4 nearest Te (at first 2.75 Å away) move about 0.25 Å inwards.", "In HSE06 some of the charge is in a band at a charge of 0, so that state is left out.", "These further numbers aren't settled. A state at a charge of 0 isn't counted, since some of the charge is in a band. If it is counted, then by HSE06's own states, at 0 and −1, (0/−1) lies 0.07 eV inside the valence band. The energy of so spread a hole depends on the cell. At its one k-point, the perfect crystal's highest filled level lies 0.28 eV below the valence-band top, and the hole gains up to 0.09 eV by exchange with itself."]}, "run_times": {"this_property": ["Our DFT code, r²SCAN single point, 2 runs (8 atoms): 7 s (36 k-points) and 16 s (200 k-points) on 4 vCPUs (Intel Xeon).", "Our DFT code, r²SCAN single point with band energies, 3 runs (8 atoms): from 10 s (75 k-points, bands at 4 k-points) to 23 s (36 k-points, bands at 62 k-points) on 4 vCPUs (Intel Xeon), summing to 44 s.", "Our DFT code, HSE06 single point with band energies (8 atoms, 75 k-points, bands at 4 k-points): 75 s on 16 vCPUs (Intel Xeon).", "Our DFT code, r²SCAN DFPT Γ-point phonons, permittivity and Born charges with their ground state (8 atoms, 5×5×5 k-mesh, 6×6×6 k-mesh for the field's response in a reduced basis): 12 min on 16 vCPUs (Intel Xeon).", "pydefect, finite-size charge corrections, 7 runs: 2 s each on 4 vCPUs (Intel Xeon), summing to 14 s.", "Its runs, timed or not, include those on the perfect crystal, and the semilocal search for the defect's structures."]}}